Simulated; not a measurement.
{"material": "amorphous SiO₂/largely crystalline HfO₂ with an oxide layer of 75% Ta and 25% Cs", "family": "dipole layers between amorphous silica and largely crystalline hafnia", "design": {"dopant": "Ta", "codopant": "Cs", "share": 25}, "added_cations_1e14_per_cm2": {"Cs": 1.81, "Ta": 5.44}, "method": "Learned potentials made this structure. NEP89 quenched the two films, and PET-MAD relaxed them, and then, with every mass set to 25 u, melted the middle of the stack at 5000 K, held it at 3200 K for 4.5 ps, cooled it to 1400 K in 9 ps and then to 100 K, and relaxed it. r²SCAN at 500 eV (PAW, Γ point, dipole correction) then relaxed it for up to 12 steps, towards 0.12 eV/Å. Atoms tagged 0 stayed where the potentials put them, and those tagged 2 moved as one body. The undoped stacks' and crystalline oxides' values were calculated beforehand in the DFT code, with the same PAW files. A threshold shift is the vacuum step of a blank, which is the same stack with a layer of HfO₂, less this stack's.", "check_against_measurements": "This method missed its check: for six elements, differences between mean shifts were 0.32 V off, where 0.25 was allowed and predicting no change gives 0.44. That supports a large change's direction, and not its size. The other quantities are unchecked. No measured shift was compared for Cs.", "limits": "There is no silicon channel, gate metal or fixed charge, and the layer was put at the interface by hand. The potentials have no explicit long-range electrostatics. PET-MAD's energies favour large dipoles more than r²SCAN's do, so it probably exaggerates differences between layers. The slab's free faces can set its gap. The melt's height is fixed by an assumed volume for each oxide, which the added thickness mostly repeats.", "note": "This is one small glass. Its step scatters from glass to glass by 0.6 to 1.2 V, depending on the layer, so only the mean of many is a prediction. A state's shares are as the DFT code divides it among the atoms, and another division would give other shares.", "zero_of_the_shifts": "The blank only adds HfO₂ to HfO₂, which should shift nothing, yet its vacuum step lies 0.26 ± 0.05 V from that of the stack with no layer, for an unknown cause. So the zero of these shifts is unsure by about that much, and those from the blank were mostly more negative than the measured ones.", "threshold_shift_of_all_cells_V": {"mean": -0.837, "standard_error": 0.093, "cells": 128, "mean_from_the_stack_with_no_layer": -0.572}, "r2SCAN": {"vacuum_step_hafnia_less_silica_eV": -0.944, "slab_gap_eV": 4.164, "highest_filled_state_shares": {"O": 0.96, "Si": 0.0, "Hf": 0.04, "Ta": 0.0, "Cs": 0.0}, "lowest_empty_state_shares": {"O": 0.35, "Si": 0.01, "Hf": 0.14, "Ta": 0.51, "Cs": 0.0}, "threshold_shift_V": -0.733, "largest_force_left_eV_per_angstrom": 0.165, "dopants": {"Cs": {"effective_coordination_number": 5.98, "oxygen_bond_angstrom": 3.188, "share_of_its_oxygens_on_Si": 0.4, "share_of_its_oxygens_on_Hf": 0.4}, "Ta": {"effective_coordination_number": 4.91, "oxygen_bond_angstrom": 1.936, "share_of_its_oxygens_on_Si": 0.19, "share_of_its_oxygens_on_Hf": 0.65}}, "Si_O_Si_bridges": 45, "oxygens_on_one_Si": 6, "O_O_bonds": 0}, "structure_from_the_learned_potentials": {"cell_angstrom": [10.5, 10.5, 30.0], "elements": "O O O O Si O O Si Si Si O O Si O O O O Si Si O O O O O Si Si O Si O O O O O Si Si Si O Si Si Si Si O O O O O O Si O O O O O O O O O O Si Si Si O O Si O O Si O O O Si O O O Hf O O Hf O O O Hf O O Hf O Hf Hf O O O O Hf Hf Hf O O O Hf Hf O O O O O O O Hf Hf Hf Hf O O Hf Hf O O O O Hf O O Hf Hf O Hf O Hf O O O Hf O O O O O O Hf O O O O O O Ta Ta Ta O O O O O Ta Ta O O O O Ta O Cs O O O O Cs O", "tags": "010010111110011101101110100110101000000001110010011010100001000001101110212112121222212221121112211222222211111112221111121121121212121222221211111111111111111111111111", "positions_angstrom": [[6.782, 2.084, 7.479], [7.734, 7.967, 10.929], [2.41, 1.189, 8.277], [6.141, 0.869, 5.24], [0.852, 6.789, 11.274], [6.708, 7.78, 6.508], [4.576, 7.91, 11.961], [10.278, 1.961, 10.789], [9.996, 4.821, 9.692], [5.06, 9.059, 13.013], [2.376, 3.286, 12.088], [4.824, 8.987, 5.36], [7.979, 6.825, 6.926], [4.978, 2.542, 11.943], [4.687, 6.181, 9.853], [0.608, 5.252, 10.784], [10.348, 5.186, 8.161], [2.339, 0.478, 9.701], [8.759, 7.274, 9.858], [9.706, 1.882, 7.882], [1.201, 1.3, 10.479], [6.569, 8.612, 13.35], [10.295, 7.654, 10.332], [5.014, 4.557, 7.676], [5.061, 1.081, 11.152], [10.426, 5.354, 6.546], [1.465, 5.712, 6.094], [1.249, 2.706, 13.076], [2.085, 9.418, 9.347], [2.702, 5.34, 8.372], [9.788, 3.271, 9.994], [10.083, 3.88, 5.989], [2.396, 7.126, 16.25], [9.359, 0.531, 8.716], [7.016, 2.098, 5.866], [4.957, 0.007, 5.968], [5.346, 5.989, 5.418], [6.513, 0.741, 8.336], [1.21, 9.049, 8.0], [5.143, 7.518, 6.028], [9.977, 2.309, 6.335], [8.631, 5.645, 10.064], [10.331, 2.364, 12.341], [0.866, 3.639, 14.334], [9.336, 6.486, 6.05], [7.905, 10.429, 8.355], [3.631, 0.65, 10.591], [2.366, 6.455, 7.245], [0.948, 1.643, 6.0], [5.355, 0.007, 12.306], [6.074, 1.102, 9.877], [7.331, 5.355, 7.115], [8.473, 6.9, 13.398], [8.602, 1.874, 5.526], [3.891, 3.658, 9.972], [1.222, 7.476, 7.79], [6.362, 3.542, 5.466], [3.753, 7.246, 6.891], [2.174, 0.802, 6.68], [3.954, 6.615, 11.26], [5.979, 4.816, 6.396], [10.334, 9.829, 8.275], [5.356, 10.391, 7.565], [4.13, 4.898, 8.993], [1.809, 9.721, 6.652], [2.42, 7.011, 10.967], [3.848, 3.685, 11.601], [3.577, 0.885, 5.86], [9.24, 0.834, 10.302], [4.151, 5.205, 12.132], [7.91, 8.173, 12.566], [8.545, 7.534, 8.246], [7.685, 5.496, 22.934], [9.556, 3.95, 20.654], [2.433, 6.616, 23.231], [0.857, 7.438, 19.303], [8.349, 7.489, 18.413], [9.435, 1.364, 23.232], [9.323, 1.201, 21.091], [7.683, 8.023, 22.742], [1.647, 3.982, 20.339], [4.183, 4.032, 24.331], [4.175, 2.775, 22.748], [5.933, 7.988, 24.694], [2.433, 1.367, 23.232], [4.751, 0.471, 19.436], [5.935, 6.614, 23.226], [4.182, 9.281, 24.328], [2.436, 5.182, 24.76], [10.235, 1.965, 16.352], [0.099, 2.071, 18.792], [0.68, 8.022, 22.744], [7.567, 7.366, 20.365], [2.633, 9.136, 15.7], [4.294, 2.277, 20.466], [5.936, 5.18, 24.754], [0.681, 2.773, 22.749], [10.475, 5.4, 18.32], [7.832, 0.604, 19.9], [5.934, 1.365, 23.23], [9.434, 2.737, 24.702], [2.431, 7.989, 24.7], [5.933, 10.429, 24.757], [2.434, 10.431, 24.758], [4.183, 0.25, 22.938], [7.683, 2.772, 22.746], [6.24, 1.775, 21.043], [9.847, 3.56, 17.613], [7.531, 3.651, 20.635], [0.67, 2.329, 20.666], [1.701, 8.616, 20.584], [2.32, 6.514, 21.126], [8.822, 10.332, 18.256], [0.683, 9.278, 24.329], [7.684, 9.277, 24.327], [9.434, 10.427, 24.759], [5.89, 6.687, 21.208], [1.014, 10.198, 19.638], [7.424, 5.339, 19.558], [0.262, 0.237, 17.827], [3.579, 2.702, 18.606], [7.684, 0.248, 22.94], [4.212, 6.147, 20.15], [6.86, 5.666, 17.588], [9.433, 7.986, 24.697], [0.458, 5.561, 20.311], [0.729, 8.847, 17.193], [7.685, 4.031, 24.327], [6.902, 9.296, 20.092], [9.432, 5.18, 24.756], [1.915, 0.545, 16.462], [0.684, 4.029, 24.333], [3.023, 5.647, 18.523], [5.932, 2.74, 24.698], [1.39, 3.853, 16.978], [0.684, 0.246, 22.939], [0.686, 5.495, 22.94], [2.432, 2.739, 24.704], [9.436, 6.614, 23.227], [4.175, 8.025, 22.744], [8.177, 4.343, 16.873], [4.183, 5.498, 22.939], [7.772, 2.484, 19.062], [9.382, 6.725, 21.109], [9.152, 9.194, 12.883], [10.053, 8.031, 14.164], [4.936, 9.243, 18.78], [7.831, 8.612, 16.964], [0.582, 7.022, 12.831], [3.578, 8.429, 19.993], [5.008, 4.217, 20.35], [5.54, 7.181, 18.788], [1.06, 9.07, 14.474], [3.4, 4.093, 17.465], [1.599, 2.305, 15.644], [5.211, 4.622, 17.15], [6.947, 7.141, 16.236], [4.09, 9.201, 14.297], [10.178, 6.803, 15.814], [0.852, 6.971, 17.259], [1.846, 1.44, 13.902], [6.118, 1.746, 16.017], [3.767, 9.285, 17.377], [2.496, 1.512, 21.128], [8.914, 9.121, 15.56], [6.358, 9.682, 17.402], [8.008, 4.194, 13.163], [3.391, 3.002, 15.81]]}, "structure_after_r2SCAN": {"cell_angstrom": [10.5, 10.5, 30.0], "elements": "O O O O Si O O Si Si Si O O Si O O O O Si Si O O O O O Si Si O Si O O O O O Si Si Si O Si Si Si Si O O O O O O Si O O O O O O O O O O Si Si Si O O Si O O Si O O O Si O O O Hf O O Hf O O O Hf O O Hf O Hf Hf O O O O Hf Hf Hf O O O Hf Hf O O O O O O O Hf Hf Hf Hf O O Hf Hf O O O O Hf O O Hf Hf O Hf O Hf O O O Hf O O O O O O Hf O O O O O O Ta Ta Ta O O O O O Ta Ta O O O O Ta O Cs O O O O Cs O", "tags": "010010111110011101101110100110101000000001110010011010100001000001101110212112121222212221121112211222222211111112221111121121121212121222221211111111111111111111111111", "positions_angstrom": [[6.782, 2.084, 7.479], [8.044, 8.071, 10.928], [2.41, 1.189, 8.277], [6.141, 0.869, 5.24], [1.105, 6.752, 11.154], [6.708, 7.78, 6.508], [4.998, 7.761, 11.97], [10.377, 1.92, 10.858], [10.137, 4.801, 9.709], [5.429, 8.97, 12.967], [2.43, 3.283, 12.106], [4.824, 8.987, 5.36], [7.979, 6.825, 6.926], [4.995, 2.484, 11.924], [4.796, 6.14, 9.817], [0.915, 5.245, 10.591], [10.348, 5.186, 8.161], [2.389, 0.442, 9.689], [8.953, 7.282, 9.834], [9.706, 1.882, 7.882], [1.278, 1.23, 10.525], [7.012, 8.841, 13.272], [10.521, 7.633, 10.257], [5.014, 4.557, 7.676], [5.103, 1.037, 11.142], [10.426, 5.354, 6.546], [1.465, 5.712, 6.094], [1.452, 2.524, 13.138], [2.123, 9.394, 9.315], [2.702, 5.34, 8.372], [9.934, 3.268, 10.098], [10.083, 3.88, 5.989], [2.866, 6.569, 16.25], [9.359, 0.531, 8.716], [7.016, 2.098, 5.866], [4.957, 0.007, 5.968], [5.346, 5.989, 5.418], [6.513, 0.741, 8.336], [1.21, 9.049, 8.0], [5.143, 7.518, 6.028], [9.977, 2.309, 6.335], [8.824, 5.672, 10.14], [10.488, 2.245, 12.442], [1.252, 3.318, 14.528], [9.336, 6.486, 6.05], [7.905, 10.429, 8.355], [3.708, 0.576, 10.537], [2.366, 6.455, 7.245], [0.948, 1.643, 6.0], [5.425, -0.052, 12.274], [6.122, 1.104, 9.877], [7.331, 5.355, 7.115], [8.772, 6.946, 13.384], [8.602, 1.874, 5.526], [3.896, 3.651, 9.964], [1.222, 7.476, 7.79], [6.362, 3.542, 5.466], [3.753, 7.246, 6.891], [2.174, 0.802, 6.68], [4.171, 6.582, 11.264], [5.979, 4.816, 6.396], [10.334, 9.829, 8.275], [5.356, 10.391, 7.565], [4.13, 4.898, 8.993], [1.809, 9.721, 6.652], [2.672, 7.118, 10.981], [3.899, 3.654, 11.593], [3.577, 0.885, 5.86], [9.298, 0.847, 10.308], [4.246, 5.164, 12.116], [8.333, 8.248, 12.545], [8.545, 7.534, 8.246], [8.644, 4.968, 22.872], [10.496, 3.469, 20.6], [3.392, 6.088, 23.168], [1.772, 6.895, 19.188], [9.403, 7.087, 18.376], [10.394, 0.836, 23.17], [10.264, 0.678, 21.045], [8.642, 7.495, 22.68], [2.604, 3.455, 20.27], [5.142, 3.504, 24.268], [5.134, 2.247, 22.685], [6.892, 7.46, 24.631], [3.392, 0.839, 23.17], [5.623, -0.086, 19.42], [6.894, 6.086, 23.163], [5.141, 8.753, 24.266], [3.395, 4.654, 24.698], [10.94, 1.481, 16.422], [1.037, 1.582, 18.792], [1.639, 7.494, 22.682], [8.552, 6.871, 20.315], [3.183, 8.64, 15.742], [5.227, 1.755, 20.368], [6.895, 4.652, 24.692], [1.64, 2.245, 22.687], [11.244, 4.88, 18.238], [8.731, 0.111, 19.91], [6.893, 0.837, 23.168], [10.393, 2.209, 24.64], [3.39, 7.461, 24.638], [6.892, 9.901, 24.695], [3.393, 9.903, 24.696], [5.142, -0.278, 22.876], [8.642, 2.244, 22.684], [7.209, 1.285, 20.921], [10.48, 3.009, 17.708], [8.438, 3.202, 20.584], [1.632, 1.805, 20.628], [2.549, 8.078, 20.514], [3.232, 5.983, 21.066], [9.634, 9.888, 18.222], [1.642, 8.75, 24.267], [8.643, 8.749, 24.265], [10.393, 9.899, 24.696], [6.872, 6.161, 21.142], [1.878, 9.663, 19.59], [8.36, 4.864, 19.455], [1.052, -0.182, 17.802], [4.576, 2.178, 18.493], [8.643, -0.28, 22.878], [5.143, 5.629, 20.154], [7.591, 5.174, 17.528], [10.392, 7.458, 24.634], [1.404, 5.021, 20.214], [1.401, 8.439, 17.148], [8.644, 3.503, 24.265], [7.903, 8.79, 20.101], [10.391, 4.652, 24.694], [2.63, 0.098, 16.351], [1.643, 3.501, 24.271], [4.055, 5.047, 18.544], [6.891, 2.212, 24.636], [2.23, 3.274, 17.051], [1.643, -0.282, 22.877], [1.644, 4.967, 22.878], [3.391, 2.211, 24.642], [10.394, 6.086, 23.165], [5.134, 7.497, 22.682], [8.957, 3.903, 16.809], [5.141, 4.97, 22.877], [8.829, 2.074, 18.991], [10.362, 6.228, 21.048], [9.667, 9.157, 12.85], [10.513, 7.898, 14.098], [5.711, 8.708, 18.694], [8.687, 8.188, 16.977], [0.81, 6.784, 12.723], [4.45, 7.906, 19.978], [6.017, 3.688, 20.317], [6.413, 6.685, 18.734], [1.67, 8.67, 14.421], [4.222, 3.563, 17.376], [2.276, 1.894, 15.584], [6.018, 4.13, 16.924], [7.785, 6.697, 16.264], [4.58, 8.948, 14.334], [10.597, 6.594, 15.717], [1.29, 6.538, 17.189], [2.203, 1.213, 13.747], [6.68, 0.9, 15.461], [4.492, 8.748, 17.337], [3.455, 0.988, 21.062], [9.508, 8.981, 15.516], [7.159, 9.163, 17.401], [8.636, 4.26, 13.84], [4.09, 2.514, 15.635]]}, "run_times": ["melt and quench of 2 cells with the learned potential PET-MAD, 64 runs (168 atoms): 2,110 to 6,771 s each on 4 vCPUs (AMD EPYC, Intel Xeon).", "r²SCAN relaxation, 128 runs (168 atoms): 144 to 1,174 s each on 16 vCPUs (AMD EPYC, Intel Xeon).", "HSE06 single point, 4 runs (168 atoms): 467 to 1,101 s each on 16 vCPUs (AMD EPYC)."]}